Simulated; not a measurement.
{"formula": "Rb3MnF5", "space_group": "I4/mcm", "property": "refractive index and optical absorption", "method": {"name": "r²SCAN+U by independent particles, moved to HSE06's gap, without excitons, local fields, phonons or spin–orbit coupling", "program": "dft", "known_error": "We have no test on magnets, and in our tests on 54 other crystals with direct gaps over 1.2 eV, it missed the refractive index measured below the gap by 3% on average."}, "notes": ["In a magnet one shift for all transitions is crude, and those within an ion's own shell, which colour many such crystals, are missing.", "The onsets share the error of HSE06's gap. We have no test on such salts of divalent manganese, and in our tests on ten ionic halides without moments, to which it gave 4 to 6 eV, HSE06 was 1.1 to 2.6 eV narrower than the measured band gap.", "The remaining notes are on the crystal's structure and ground state.", "In our tests on five chlorides and bromides, the gap in r²SCAN with a U was up to 1.5 eV too narrow. We have tested no fluoride, whose gap may be several eV too narrow.", "r²SCAN+U can choose the wrong magnetic order, or give one to a crystal that really has none."], "values": {"refractive_index_at_long_wavelengths": 1.45, "electronic_permittivity": 2.11, "refractive_index_at_589_nm": 1.46, "birefringence_at_long_wavelengths": 0.003, "birefringence_at_589_nm": 0.003, "abbe_number": 81, "onset_of_direct_absorption_at_1_per_μm_eV": 6.12, "onset_above_band_gap_eV": 0.82, "onset_of_direct_absorption_at_10_per_μm_eV": 8.64, "direct_absorption_at_589_nm_per_μm": 0, "efficiency_of_an_ideal_solar_cell_0.5_μm_thick_by_direct_absorption_percent": 0.0}, "structure": {"cell": {"a": 7.451, "c": 12.648}, "sites": [["Rb", "4a", 0, 0, 0.25], ["Rb", "8h", 0.1715, 0.6715, 0], ["Mn", "4b", 0, 0.5, 0.25], ["F", "4c", 0, 0, 0], ["F", "16l", 0.1462, 0.6462, 0.3473]], "relaxed_in": "r²SCAN+U (U = 1.7 eV on Mn)", "starting_structure": "a calculated one from the Open Quantum Materials Database"}, "ground_state": {"method": "r²SCAN+U", "program": "dft", "energy_above_hull_meV_per_atom": 84, "magnetic_order": "antiferromagnetic"}, "notes_on_the_results": {"notes": ["Every transition is moved up by 1.02 eV, which makes the least direct gap 5.32 eV, as in HSE06. The band gap in HSE06 is 5.30 eV, and without phonons nothing is absorbed between the two.", "The transition across r²SCAN+U's least direct gap, at Γ, is weak: its Kane energy 2|p|²/m is 0.16 eV, as a mean over polarisations (0.24 across c and 0.00 along c). That is summed over the 2 transitions within about 0.03 eV of the lowest. The first transition at that point whose mean Kane energy is 1 eV or more lies 3.01 eV higher.", "Direct absorption that is under 1 per μm, but can still matter in a thick piece, begins at the least direct gap of 5.32 eV.", "Some polarisation reaches 1 per μm at 6.03 eV, and at 6.13 eV all of them do, a spread of 0.11 eV. By axis, it is first reached at 6.13 eV across c and 6.03 eV along c.", "Up to 12 eV, the mean ε₂, smoothed by 0.1 eV, has peaks of 1.6 at 10.0 eV, 1.9 at 10.7 eV and 1.7 at 11.1 eV."]}, "run_times": {"this_property": ["HSE06 single point with band energies (18 atoms, 16 k-points, bands at 2 k-points, spin-polarised): 65 s on 16 vCPUs (Intel Xeon).", "r²SCAN+U single point with independent-particle optics (18 atoms, 5×5×5 k-mesh, 156 bands, k·p interpolation between the k-points, spin-polarised): 1.7 min on 16 vCPUs (Intel Xeon).", "r²SCAN+U single point with independent-particle optics (18 atoms, 5×5×5 k-mesh, 1 k-point for the optics, 47 empty bands, spin-polarised): 57 s on 16 vCPUs (Intel Xeon).", "Together these used 60 vCPU-minutes."]}}